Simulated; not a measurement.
{"formula": "CaTe", "space_group": "Fm-3m", "property": "the band gap in the modified Becke–Johnson potential, a semilocal stand-in for a hybrid", "method": {"name": "the mBJ potential, starting from the crystal as relaxed in r²SCAN+rVV10", "program": "VASP 6.6.1", "run_in": "mBJ", "in_general": "Tran and Blaha's potential (2009) is made for gaps. It is self-consistent on the ground state's structure and magnetic order, without spin–orbit coupling. In our tests against measured gaps, it erred by 0.2 eV without bias for 29 common s–p semiconductors, where r²SCAN was 0.55 too low. mBJ averaged 0.7 too low for wide-gap insulators, 0.4 for empty d shells and 1.3 for copper(I). Open d shells can be far off. VASP gives the potential and its levels, and our own scripts find the band edges.", "caveats": ["The authors of mBJ fitted its two parameters to the measured band gaps of 23 solids, and this crystal may have been among them."]}, "structure": {"cell": {"a": 6.348}, "sites": [["Ca", "4a", 0, 0, 0], ["Te", "4b", 0.5, 0.5, 0.5]], "relaxed_in": "r²SCAN+rVV10", "starting_structure": "a measured one from the Crystallography Open Database"}, "values": {"band_gap_in_mBJ_in_eV": 2.09, "excess_of_the_least_direct_gap_over_the_band_gap_in_mBJ_in_eV": 1.01}, "notes_on_the_results": {"notes": ["Band gap in mBJ, by VASP, on the structure that r²SCAN+rVV10 gave: 2.09 eV, indirect, from Γ to X. The least direct gap is 3.10 eV, at X.", "The potential's strength c, which follows from the cell's mean of |∇ρ|/ρ, is 1.20. Becke and Johnson's own potential has c = 1.", "Band gap in r²SCAN+rVV10 itself, by our DFT code in the ground state: 1.88 eV, indirect, from Γ to X."]}, "run_times": {"this_calculation": ["VASP, mBJ ground state and band-edge search (2 atoms, 5×5×5 k-mesh): 40 s on 16 vCPUs (Intel Xeon)."]}}